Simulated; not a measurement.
{"formula": "ZrPd12Cu6", "space_group": "R-3", "property": "plasma frequency and Fermi velocity", "method": {"name": "r²SCAN", "program": "The DFT code and BoltzTraP2 26.3.1", "known_error": "In our tests on 28 metals, its plasma frequencies missed the measured ones by 13% in the median and were mostly too high, most of all in the magnets Fe and FeSn, at 1.7 and 2.6 times the measured."}, "notes": ["BoltzTraP2 interpolated the bands from 2754 irreducible k-points. The sums over the Fermi surface are at 300 K, without spin–orbit coupling. The plasma frequency is Drude's, unscreened. All electrons are taken to have one mean free path λ, which isn't calculated. Correlations that make electrons heavier are left out."], "structure": {"cell": {"a": 11.816, "c": 6.711}, "sites": [["Zr", "3a", 0, 0, 0], ["Pd", "18f", 0.0119, 0.1409, 0.6638], ["Pd", "18f", 0.0648, 0.5602, 0.672], ["Cu", "18f", 0.0342, 0.28, 0.3252]], "relaxed_in": "r²SCAN", "starting_structure": "a calculated one from the Alexandria database"}, "values": {"plasma_frequency_eV": 3.31, "rms_fermi_velocity_1e5_m_per_s": 3.94, "resistivity_times_mean_free_path_1e-16_ohm_m2": 20.8, "lowest_plasma_frequency_eV": 2.74, "highest_plasma_frequency_eV": 4.23, "resistivity_times_mean_free_path_along_best_axis_1e-16_ohm_m2": 13.3, "resistivity_times_mean_free_path_along_worst_axis_1e-16_ohm_m2": 29.0}, "ground_state": {"method": "r²SCAN", "program": "dft", "energy_above_hull_meV_per_atom": 41, "magnetic_order": "none"}, "notes_on_the_results": {"notes": ["The plasma frequency is 2.74 eV in the ab plane and 4.23 along c, with a root mean square of 3.31. On their own k-mesh, these sums have 0.39 states per eV and atom at the Fermi level.", "The resistivity times λ is 29.0 × 10⁻¹⁶ Ω m² in the ab plane and 13.3 along c, with a harmonic mean of 20.8."]}, "run_times": {"this_property": ["r²SCAN single point with band energies, 16 runs (19 atoms, 200 k-points): from 21 s (bands at 50 k-points) to 2.3 min (bands at 459 k-points) on 16 vCPUs (Intel Xeon), summing to 21 min.", "BoltzTraP2, band interpolation and Boltzmann transport, 5 runs (19 atoms, 11 bands): from 4 s (50 irreducible k-points) to 47 s (2,754 irreducible k-points) on 4 vCPUs (AMD EPYC), summing to 74 s.", "Together these used 5.8 vCPU-hours."]}}